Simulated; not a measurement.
{"formula": "CoRhPt2", "space_group": "Cmmm", "property": "electric field gradients and quadrupole couplings", "method": {"name": "r²SCAN", "program": "our DFT code", "known_error": "In our tests on 74 crystals, none a known magnet or with a U, 83 quadrupole couplings lay typically 10% from the measured ones, but small ones can be far off, and in four salts with nearly degenerate d orbitals Fe's Mössbauer splittings were mostly 1.6 to 3 times too large."}, "notes": ["The gradients are for atoms at rest. Vzz is the tensor's principal value of largest size. A coupling is the size of eQVzz/h, for the isotope's tabulated quadrupole moment Q (Stone, IAEA, INDC(NDS)-0833, 2021). The gradients are calculated with harder PAW data than usual, which can change the gradients at elements other than Pt by about a tenth.", "Spin–orbit coupling is left out, which can move the gradients at and beside Pt. In our tests it moved some heavy elements' by next to nothing, and Bi's in Bi₂Se₃ by over half.", "The gradient at Pt is what is left of large parts that cancel. In our repeats of gradients over 0.3 × 10²¹ V/m² that passed our other checks, our DFT code's and VASP's sizes differed by over a quarter at 3 of 36 sites of Pd and 12 of 55 of Pt.", "The gradients are those of the magnetic state, whose order, uneven filling of the orbitals or slight distortion can give a site a gradient or an asymmetry that the structure's symmetry forbids. Where it makes a site's atoms differ, the largest is given. An NQR line leaves out the hyperfine field of that order, which would split it.", "The remaining notes are on the crystal's structure and ground state.", "r²SCAN puts the magnetic metals Cr, Fe and Co too low in energy beside many of their compounds, so one that has been made can seem unstable, most of all where that element is among its competing phases.", "r²SCAN can give a metal moments that are too large, or that the real one lacks, and can choose the wrong order."], "caution": "Some of these results are doubtful; see the notes after them.", "values": {"sites": {"Co": {"Vzz_1e21_V_per_m2": -2.17, "asymmetry": 0.92, "isotope": "59Co", "quadrupole_coupling_size_MHz": 22.0, "highest_NQR_line_MHz": 4.29}, "Rh": {"Vzz_1e21_V_per_m2": 1.76, "asymmetry": 0.77}}}, "structure": {"cell": {"a": 5.388, "b": 7.7, "c": 2.705}, "sites": [["Co", "2a", 0, 0, 0], ["Rh", "2b", 0.5, 0, 0], ["Pt", "4f", 0.25, 0.25, 0.5]], "relaxed_in": "r²SCAN", "starting_structure": "a calculated one from the Alexandria database"}, "ground_state": {"method": "r²SCAN", "program": "our DFT code", "energy_above_hull_meV_per_atom": 8, "magnetic_order": "ferromagnetic"}, "notes_on_the_results": {"notes": ["Among the atoms of Pt, Vzz lies along 2 different directions.", "By Löwdin's projections, Pt's d orbitals hold 8.94 electrons, and dxy + dx²−y² − (dxz + dyz)/2 − dz² is −0.08, with z along the axis of Vzz. These counts move charge from anions to cations, so they compare only between sites with like neighbours, and to about 0.03 electron. A positive imbalance makes Vzz more positive, but uneven p orbitals, which aren't counted, often outweigh it.", "At Co and Rh, a coarser mesh of k-points may change the gradient by up to a quarter, or by 0.04 × 10²¹ V/m² where it is small.", "Where the asymmetry is near 1, Vzz's sign and axis say little."]}, "run_times": {"this_property": ["Our DFT code, r²SCAN single point with electric field gradients, 2 runs (4 atoms, spin-polarised, 800 eV cutoff): 2.3 min (6,750 k-points) and 6.0 min (18,522 k-points) on 16 vCPUs (AMD EPYC).", "Our DFT code, r²SCAN single point (4 atoms, 4,080 k-points, spin-polarised): 51 s on 16 vCPUs (AMD EPYC).", "Together these used 2.4 vCPU-hours."]}}